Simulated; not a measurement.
{"formula": "KSrPmBr6", "space_group": "P-31c", "property": "refractive index and optical absorption", "method": {"name": "r²SCAN+rVV10 by independent particles, moved to HSE06's gap, without excitons, local fields, phonons or spin–orbit coupling", "program": "our DFT code", "known_error": "We have no test with 4f electrons held in the core, and in our tests on 54 other crystals with direct gaps over 1.2 eV, it missed the refractive index measured below the gap by 3% on average."}, "notes": ["The 4f electrons of Pm are held in the core, so every transition from or to them is missing, and the real crystal can absorb light below these onsets.", "The onsets rest on HSE06's gap, which is too narrow in such halides, and leave out excitons, which lower a real edge and so take back part of that error. In our tests on five, that gap lay from 1.5 eV under the measured edge of absorption to 0.3 above it.", "The remaining notes are on the crystal's structure and ground state.", "Pm is calculated as trivalent, with its 4f electrons held in the core, so their moment and levels are left out. Its PAW file is pslibrary's, regenerated with an added f projector that was set by agreement with VASP.", "The gap in r²SCAN+rVV10 is usually too narrow, but the 4f levels that are left out, above all Pr's and Tb's, can really lie inside a wide gap, and make the real one narrower still."], "values": {"refractive_index_at_long_wavelengths": 1.73, "electronic_permittivity": 3.0, "refractive_index_at_589_nm": 1.76, "refractive_index_at_589_nm_by_polarisation": {"across c": 1.77, "along c": 1.75}, "birefringence_at_long_wavelengths": 0.016, "birefringence_at_589_nm": 0.017, "abbe_number": 31, "onset_of_direct_absorption_at_1_per_μm_eV": 5.58, "onset_above_band_gap_eV": 0.13, "onset_of_direct_absorption_at_10_per_μm_eV": 5.64, "direct_absorption_at_589_nm_per_μm": 0, "efficiency_of_an_ideal_solar_cell_0.5_μm_thick_by_direct_absorption_percent": 0.0}, "structure": {"cell": {"a": 7.665, "c": 13.362}, "sites": [["K", "2b", 0, 0, 0], ["Sr", "2c", "1/3", "2/3", 0.25], ["Pm", "2d", "2/3", "1/3", 0.25], ["Br", "12i", 0.0161, 0.37, 0.6269]], "relaxed_in": "r²SCAN+rVV10", "starting_structure": "a calculated one from the Alexandria database"}, "ground_state": {"method": "r²SCAN+rVV10", "program": "our DFT code", "energy_above_hull_meV_per_atom": 57, "magnetic_order_without_4f_moments": "none"}, "notes_on_the_results": {"notes": ["Every transition is moved up by 0.75 eV, which makes the least direct gap 5.55 eV, as in HSE06. The band gap in HSE06 is 5.45 eV, and without phonons nothing is absorbed between the two.", "The transition across r²SCAN+rVV10's least direct gap, at M, is forbidden or nearly so: its Kane energy 2|p|²/m is under 0.01 eV. The first transition at that point whose mean Kane energy is 1 eV or more lies 0.31 eV higher. But absorption is strong just above that gap, so the transition across the least direct gap doesn't describe the edge.", "The polarisations' onsets lie close together: their spread, from where one reaches 1 per μm to where all do, is 0.02 eV.", "Up to 13 eV, the mean ε₂, smoothed by 0.1 eV, has peaks of 4.2 at 6.2 eV, 4.8 at 7.9 eV and 4.0 at 9.1 eV."]}, "run_times": {"this_property": ["Our DFT code, HSE06 single point with band energies (18 atoms, 12 k-points, bands at 2 k-points): 3.0 min on 16 vCPUs (Intel Xeon).", "Our DFT code, r²SCAN+rVV10 single point with independent-particle optics (18 atoms, 48 k-points, 206 bands, k·p interpolation between the k-points): 3.0 min on 4 vCPUs (Intel Xeon).", "Our DFT code, r²SCAN+rVV10 single point with independent-particle optics (18 atoms, 48 k-points, 1 k-point for the optics, 81 empty bands): 1.9 min on 4 vCPUs (Intel Xeon).", "Together these used 68 vCPU-minutes."]}}